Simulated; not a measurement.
{"formula": "Cs4HTeI", "space_group": "I4mm", "property": "band gap", "method": {"name": "HSE06, without phonons or spin–orbit coupling, but for the values that name the coupling", "program": "dft", "known_error": "In our tests on 150 semiconductors to which it gave 1 to 4 eV, HSE06 missed the measured gap by 0.3 eV on average, and was up to about 1 eV too narrow in ionic ones."}, "notes": ["The change that spin–orbit coupling makes to the gap is from HSE06 made self-consistent with it.", "In our tests on 16 gaps under 4 eV, HSE06 with the coupling was 0.2 eV narrower than measured on average, and it can be 1 eV narrower in an ionic crystal."], "values": {"band_gap_eV": 2.9, "gap_type": "direct", "valence_top_at": "Γ", "conduction_bottom_at": "Γ", "least_direct_gap_eV": 2.9, "band_gap_with_spin_orbit_eV": 2.67, "least_direct_gap_with_spin_orbit_eV": 2.67}, "structure": {"cell": {"a": 5.673, "c": 19.965}, "sites": [["Cs", "2a", 0, 0, 0], ["Cs", "2a", 0, 0, 0.3467], ["Cs", "4b", 0, 0.5, 0.1614], ["H", "2a", 0, 0, 0.1948], ["Te", "2a", 0, 0, 0.5337], ["I", "2a", 0, 0, 0.806]], "relaxed_in": "r²SCAN+rVV10", "starting_structure": "a calculated one from the Alexandria database"}, "ground_state": {"method": "r²SCAN+rVV10", "program": "dft", "energy_above_hull_meV_per_atom": 36, "band_gap_eV": 2.48, "band_gap_with_spin_orbit_eV": 2.27, "magnetic_order": "none"}, "run_times": {"this_property": ["HSE06 single point with band energies (7 atoms, 32 k-points, bands at 3 k-points): 14 s on 16 vCPUs (Intel Xeon).", "HSE06 single point (7 atoms, 16 k-points): 9 s on 16 vCPUs (Intel Xeon).", "HSE06+SOC single point (7 atoms, 16 k-points): 36 s on 16 vCPUs (Intel Xeon).", "Together these used 16 vCPU-minutes."]}}